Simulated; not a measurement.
{"formula": "YAgTe2", "space_group": "P-42_1m", "property": "relaxed structure and formation energy", "method": {"name": "r²SCAN+rVV10", "program": "dft", "known_error": "On compounds with a large volume per atom in our tests, it missed measured formation enthalpies by 0.06 eV per atom and volumes by 1.7% on average. Its competing phases and elements may have used any of our builds. Put on one zero, their energies agreed within 0.13 meV per atom in nine of ten, but about one magnetic run in fifty ended in another state."}, "notes": ["A learned potential took the relaxation's first steps, and DFT finished it. No distortion of lower symmetry was looked for, except any that an order of spins or orbitals brings, so the crystal may be unstable against one.", "The values with spin–orbit coupling rest on a further run, with no atom moved. All the others leave it out.", "The hull is built from a list of measured and predicted phases of these elements, in the same method. Most of those were relaxed by a learned potential and then loosely by DFT, which in a few left the potential's cell as it was.", "In our tests the cohesive energies of 22 transition metals missed by 0.4 eV per atom on average, and a compound carries its elements' errors in proportion.", "The formation energy is relative to fcc Ag, hcp Y (ferromagnetic in r²SCAN+rVV10, unlike the real metal; the moments lower that metal by about 40 meV per Y atom) and trigonal Te.", "r²SCAN+rVV10 puts Cu's and Ag's filled d levels too high, so such a compound's gap is typically 0.6 to 1.1 eV too narrow, and can close."], "values": {"formation_energy_eV_per_atom": -1.082, "energy_above_hull_meV_per_atom": 2, "cohesive_energy_eV_per_atom": 4.21, "band_gap_eV": 1.07, "gap_is_direct": false, "least_direct_gap_eV": 1.1, "density_g_per_cm3": 6.4, "volume_Å3_per_atom": 29.31, "magnetic_order": "none", "formation_energy_with_spin_orbit_eV_per_atom": -1.073, "band_gap_with_spin_orbit_eV": 1.04, "least_direct_gap_with_spin_orbit_eV": 1.07, "dimensions_of_bonding": 3, "is_polar": false, "nearest_neighbours_Å": {"Ag–Te": 2.88, "Y–Te": 3.02}, "neighbours": {"Ag": "4 Te at 2.88 Å and 4 Y at 3.68 Å [AgTe₄ tetrahedron, angles 102 to 125°]", "Y": "6 Te (2 at 3.02, 2 at 3.04 and 2 at 3.13 Å) and 4 Ag at 3.68 Å [YTe₆ octahedron, angles 81 to 97°]", "Te": "2 Ag at 2.88 Å and 3 Y (1 at 3.02, 1 at 3.04 and 1 at 3.13 Å)"}, "lowest_mixture_of_other_formulas": [{"formula": "Y2Te3", "space_group": "Fddd", "share_of_atoms": 0.625, "formation_energy_eV_per_atom": -1.685, "structure_is_from": "the Materials Project"}, {"formula": "Ag2Te", "space_group": "P2_1/c", "share_of_atoms": 0.375, "formation_energy_eV_per_atom": -0.081, "structure_is_from": "the Materials Project"}], "energy_above_that_mixture_meV_per_atom": 2}, "measured": ["Measured: density 6.45 g/cm³ (tetragonal, AgGdTe2 type, X-ray)."], "structure": {"cell": {"a": 7.114, "c": 4.633}, "sites": [["Ag", "2a", 0, 0, 0], ["Y", "2c", 0, 0.5, 0.2001], ["Te", "4e", 0.2026, 0.7026, 0.7129]], "relaxed_in": "r²SCAN+rVV10", "before_relaxation": {"source": "a calculated one from the Materials Project", "space_group": "P-42_1m", "cell": {"a": 7.157, "c": 4.675}, "sites": [["Ag", "2a", 0, 0, 0], ["Y", "2c", 0, 0.5, 0.2065], ["Te", "4e", 0.2014, 0.7014, 0.7187]]}}, "notes_on_the_results": {"notes": ["Through its 4 Te, Ag shares edges with 4 Y, and corners with 4 Ag (Ag–Te–Ag 121°) and 4 Y. Through its 6 Te, Y shares edges with 4 Ag and 2 Y, and corners with 4 Ag and 8 Y (Y–Te–Y 124 to 138°).", "Only estimates put some other structures of this formula higher, so one may still be lower. They rest on stored DFT results in the DFT code's r²SCAN, shifted by a fit to the scale of the DFT code's r²SCAN+rVV10. Only the shift depends on structures that a learned potential relaxed. The nearest are in space groups R3m, P2/m and P3m1, and are estimated to lie about 15, 20 and 25 meV per atom higher.", "The relaxed crystal is itself among the listed phases, one from the Materials Project, and the Materials Project or the COD lists a sample in its space group.", "No moments survive from a start with parallel spins.", "The band gap is indirect, from Γ to a point near k = (0, 0, 0.04). At their nearest, the two edges' k-points lie 0.06 Å⁻¹ apart. The least direct gap lies at a point near k = (0, 0, 0.04). Here k is in the reciprocal axes of the conventional cell."]}, "run_times": {"relaxation_and_ground_state": ["r²SCAN+rVV10 single point, 3 runs (8 atoms): from 6 s (24 k-points) to 14 s (48 k-points, spin-polarised) on 4 vCPUs (AMD EPYC), summing to 30 s.", "r²SCAN+rVV10 relaxation (8 atoms, 48 k-points, 5 steps): 10 s on 4 vCPUs (AMD EPYC).", "r²SCAN+rVV10 single point with band energies, 4 runs (8 atoms, 48 k-points): from 8 s (bands at 3 k-points) to 11 s (bands at 46 k-points) on 4 vCPUs (AMD EPYC), summing to 37 s.", "r²SCAN+rVV10+SOC single point with band energies (8 atoms, 24 k-points, bands at 10 k-points): 11 s on 16 vCPUs (AMD EPYC).", "Together these used 8.1 vCPU-minutes."]}}